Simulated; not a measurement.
{"formula": "Mg2PdSn", "space_group": "P6_3/mmc", "property": "Mössbauer parameters", "of": {"nucleus": "119Sn"}, "method": {"name": "r²SCAN", "program": "dft", "known_error": "In our tests its isomer shifts missed 27 measured ones by 0.12 mm/s on average, and its splittings were typically a quarter off, and too large for tin(II)."}, "notes": ["The parameters are for atoms at rest. Velocities are for the γ ray of 23.87 keV. The splitting has the sign of eQVzz, for the excited level's tabulated quadrupole moment Q of −132 mb (Stone, IAEA, INDC(NDS)-0833, 2021).", "The isomer shift is against CaSnO₃ or SnO₂, from the density at the nucleus by a straight line that is fitted to the measured shifts of 27 sites. How well it ranks similar crystals hasn't been tested.", "Spin–orbit coupling is left out, which can move the gradients at and beside Sn. In our tests it moved some heavy elements' by next to nothing, and Bi's in Bi₂Se₃ by over half."], "structure": {"cell": {"a": 4.618, "c": 8.534}, "sites": [["Mg", "4f", "1/3", "2/3", 0.5767], ["Pd", "2c", "1/3", "2/3", 0.25], ["Sn", "2b", 0, 0, 0.25]], "relaxed_in": "r²SCAN", "starting_structure": "a calculated one from the Alexandria database"}, "values": {"sites": {"Sn": {"isomer_shift_mm_per_s": 1.78, "quadrupole_splitting_mm_per_s": -1.93, "Vzz_1e21_V_per_m2": 23.3, "asymmetry": 0, "Vzz_axis": "along c"}}}, "ground_state": {"method": "r²SCAN", "program": "dft", "energy_above_hull_meV_per_atom": 33, "magnetic_order": "none"}, "notes_on_the_results": {"notes": ["By Löwdin's projections, Sn's valence shell holds 1.60 s and 3.71 p electrons, of which the p orbital along the axis of Vzz holds 1.11 electrons, and the two across it 1.30 each on average. These counts move charge from anions to cations, so they compare only between sites with like neighbours, and to about 0.03 electron. In our tests an imbalance of under 0.2 electron followed the gradient poorly. In a few test crystals an s electron was worth about +3.6 mm/s of shift, and a p electron −0.4."]}, "run_times": {"this_property": ["r²SCAN single point with electric field gradients (8 atoms, 3,240 k-points): 9 s on 16 vCPUs (AMD EPYC).", "r²SCAN single point with electric field gradients (8 atoms, 1,568 k-points): 21 s on 4 vCPUs (AMD EPYC).", "r²SCAN single point (8 atoms, 726 k-points): 14 s on 4 vCPUs (AMD EPYC).", "Together these used 4.7 vCPU-minutes."]}}